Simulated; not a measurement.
{"formula": "Ba2InGaO5", "space_group": "Imma", "property": "point defect", "of": {"defect": "Mg on Ga's site"}, "method": {"name": "r²SCAN supercell at one k-point, searched from several starting structures in PBEsol, relaxed in VASP, given its energies by single points in our DFT code, corrected for its size, and set against HSE06's band edges", "program": "VASP 6.6.1 for the supercells' structures, with our DFT code for their energies, our DFT code for the band edges and the permittivity, and pydefect 0.10.1 for the correction", "known_error": "Twenty-four acceptors' levels were 0.26 eV from measured ones on average, and mostly too deep, and localised holes were up to 0.8 eV too deep; formation energies were 0.5 eV off for Schottky and Frenkel pairs, nearly all in halides, and a like calculation of neutral oxygen vacancies was 0.8 eV off. All those tests but the oxygen vacancies' had VASP's energies for the supercells, and not our DFT code's. The cells weren't relaxed again in our DFT code, which would usually change the energies only slightly. A capture's relaxation and emission peak are more sensitive to that."}, "notes": ["Charges from +1 to −1 were calculated, in a supercell of 90 atoms whose images lie 12.2 Å apart. There, at one mean-value k-point, away from Γ, VASP relaxed ten defect structures with PBEsol, and then, with r²SCAN, the best at each charge that the defect held. A relaxation stops, often at its first step in the second functional, once it is predicted to gain under 4 meV more in the first or 8 meV in the second, and that gain is counted. One that runs out of steps may have up to 50 meV left. The size correction (after Kumagai and Oba) uses a static permittivity of 14.2 to 20.0 by axis.", "The remaining notes are on the crystal's structure and ground state.", "The gap of an oxide of Zn, Cd, In or tetravalent Sn in r²SCAN is often half the real one."], "caution": "Some of these results are doubtful; see the notes after them.", "structure": {"cell": {"a": 5.939, "b": 15.535, "c": 6.136}, "sites": [["Ba", "8h", 0, 0.1191, 0.5057], ["In", "4a", 0, 0, 0], ["Ga", "4e", 0, 0.25, 0.0651], ["O", "4c", 0.25, 0.25, 0.25], ["O", "8g", 0.25, 0.0113, 0.25], ["O", "8h", 0, 0.1459, 0.9296]], "relaxed_in": "r²SCAN", "starting_structure": "a calculated one from the Materials Project"}, "values": {"host_band_gap_eV": 2.91, "stable_charges": null, "transition_levels": [{"charges": "0/-1", "above_valence_band_eV": null, "below_conduction_band_eV": null}], "formation_energy_with_fermi_level_at_valence_band_top_eV": {"+1": null, "0": 0.98, "-1": 1.31}, "formation_energy_with_fermi_level_in_mid_gap_eV": -0.14, "growth_for_these_energies": {"favours_the_defect": "most", "chemical_potentials_from_elements_at_0_K_eV": {"Mg": -4.85, "Ga": -4.56}, "in_equilibrium_with": ["O₂ gas at 1000 K and 1 bar", "solid Ba₄Ga₂O₇ from the Materials Project", "solid MgO from the Materials Project", "solid Ba₃In₂O₆ from the Materials Project"]}, "unpaired_electrons": {"0": 1, "-1": 0}, "capture_of_a_carrier": {"charge_before": 0, "captures": "electron", "zero_phonon_line_eV": 2.57, "relaxation_energy_eV": 0.97, "mean_phonon_energy_meV": 45, "huang_rhys_factor": 21.6, "classical_barrier_to_nonradiative_capture_eV": 0.66, "emission_peak_if_radiative_eV": 1.6, "emission_width_at_300_K_eV": 0.59}}, "ground_state": {"method": "r²SCAN", "program": "our DFT code", "energy_above_hull_meV_per_atom": 0, "magnetic_order": "none"}, "notes_on_the_results": {"notes": ["Aligned by the mean electrostatic potential, HSE06's valence-band top lies 0.60 eV below r²SCAN's, and its conduction-band bottom 0.23 eV above r²SCAN's, whose gap is 2.08 eV with the supercell's settings. Unless it is said below, a deep level stays put while those edges move, so its depth changes by that edge's shift.", "The formation energies and levels are from single points in our DFT code with r²SCAN, at the same k-point, on the structures that VASP relaxed: the perfect cell's and the defect's at charges of +1, 0 and −1, and also as the trapped hole distorts it. The elements' energies are our DFT code's too, as the chemical potentials are. The structures, the spins, the orbitals that decide which states count and the relaxation that follows a capture are VASP's. So are r²SCAN's own gap and band edges above.", "At the level (0/−1) the hole is localised on a single O (one with 4 Ba, 1 In and 1 Mg neighbours). Its energy is taken from the orbital that it empties, in the distorted cell with that orbital filled, since r²SCAN would spread it out, and moves with the valence-band top from r²SCAN to HSE06. It isn't known whether the defect can turn positive, since no starting structure put a second hole into the first one's distortion.", "At a charge of −1, it has 4 O at 1.92 Å, where Ga had 4 O at 1.82 to 1.87 Å. At a charge of 0 the defect has the localised hole. 75% of its orbital is on one O, with 7% on another O nearby. The first O's bond to Mg, of 1.91 Å, lengthens by 0.06 Å, its bond to In, of 2.18 Å, lengthens by 0.14 Å, and its 4 bonds to Ba, of 2.60 to 3.47 Å, change by between −0.03 and +0.15 Å.", "At a charge of +1 it or the atoms near it can rearrange, but the best such structure that was found didn't come out stable: it has 4 O at 1.84 to 1.92 Å, where Ga had 4 O at 1.82 to 1.87 Å, and one O atom has moved 2.0 Å off its site, and two O have formed a bond of 1.57 Å.", "At a charge of 0 the defect can capture an electron from the conduction-band bottom, which frees 2.57 eV. The atoms then move, by 3.3 amu^½ Å in mass-weighted distance, and give 0.97 eV to phonons, so the emission peaks at 1.60 eV. Of that relaxation, 0.34 eV is the correction for the cell's size, mostly for the ions' polarisation beyond it. The motion and its forces are only those within the cell. By the forces that set off that motion, the phonons' mean energy is 45 meV, and so the Huang–Rhys factor is 22. That makes the band 0.49 eV wide at half its height in the cold, and 0.59 eV at 300 K. The two states' parabolas cross 0.66 eV up, which is the classical barrier to capture without light. Any error in HSE06's gap passes into these energies. Stiff modes rule the phonons' mean energy, so the Huang–Rhys factor is a lower bound. In our tests in GaN, this method's emission peaks were 0.15 to 0.9 eV too low.", "O₂ is taken as no richer than at 1000 K and 1 bar, and all else is at 0 K. With the Fermi level less than 1.60 eV below the conduction-band bottom its energy is below zero, so it would form until it had pushed the Fermi level back.", "Only the nearest neighbours are listed, so longer bonds may be left out. HSE06 often makes so wide a gap too narrow, by a few tenths of an eV or, in the widest, by over 2 eV, so levels may lie further from one edge or both than is given, and one just inside the true gap may be missed. The edges' error also passes into the formation energies of charged states, and of those with a shallow or localised carrier.", "With two or more holes, this defect may have a lower structure than the search found, since two O atoms can then bond, and not every pair was tried. So the values that this is likeliest to change aren't given, and the others are for the structures that were found.", "The remaining notes are on the crystal's structure and ground state.", "The crystal's relaxation began in space group Ima2 with 18 atoms in the primitive cell, and ended within 0.03 Å of the higher symmetry of space group Imma."]}, "run_times": {"this_property": ["Our DFT code, r²SCAN single point, 7 runs: from 20 s (18 atoms, 32 k-points) to 2.5 min (90 atoms, 1 k-point, spin-polarised) on 4 vCPUs, summing to 7.6 min.", "Our DFT code, HSE06 single point (18 atoms, 32 k-points): 62 s on 16 vCPUs (AMD EPYC).", "Our DFT code, r²SCAN single point with band energies, 2 runs (18 atoms, 64 k-points): 27 s (bands at 4 k-points) and 28 s (bands at 15 k-points) on 4 vCPUs.", "Our DFT code, r²SCAN DFPT Γ-point phonons, permittivity and Born charges with their ground state (18 atoms, 64 k-points, further k-points of its own for the field's response): 2.1 min on 16 vCPUs (Intel Xeon).", "pydefect, finite-size charge corrections, 14 runs: 2 to 5 s each on 4 vCPUs (AMD EPYC), summing to 39 s.", "Its runs, timed or not, include those on the perfect crystal, and any on an element, but not those behind its hull of competing phases."]}}